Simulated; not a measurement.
{"formula": "SiAs4Se8", "space_group": "F-43m", "property": "point defect", "of": {"defect": "F on Se's site", "site": ["Se", "16e", 0.1207, 0.1207, 0.1207]}, "method": {"name": "HSE06 supercell at one k-point, with the atoms held where r²SCAN+rVV10 left them after a search in PBEsol, and corrected for its size", "program": "VASP 6.6.1, with our DFT code for the band gap and the permittivities, and pydefect 0.10.1 for the correction"}, "notes": ["Charges from +1 to −1 were calculated, in a supercell of 52 atoms whose images lie 10.9 Å apart. There, at one mean-value k-point, away from Γ, VASP relaxed eleven defect structures with PBEsol, and then, with r²SCAN+rVV10, the best at each charge that the defect held. A relaxation stops, often at its first step in the second functional, once it is predicted to gain under 4 meV more in the first or 8 meV in the second, and that gain is counted. One that runs out of steps may have up to 50 meV left. The size correction (after Kumagai and Oba) uses a static permittivity of 28. Of two sites it is on the one that is lowest at a charge of +1, by 1.23 eV in PBEsol. Its other charges were started only there, and on another site its levels may differ.", "Only the nearest neighbours are listed, so longer bonds may be left out.", "A shallow level's depth isn't the hybrid's own, since the model takes its mass and permittivity from the study in r²SCAN."], "caution": "The crystal's structure or ground state is in some doubt; see the notes after the results.", "structure": {"cell": {"a": 10.911}, "sites": [["Si", "4a", 0, 0, 0], ["As", "16e", 0.3853, 0.3853, 0.3853], ["Se", "16e", 0.1207, 0.1207, 0.1207], ["Se", "16e", 0.6193, 0.6193, 0.6193]], "relaxed_in": "r²SCAN+rVV10", "starting_structure": "a calculated one from the Open Quantum Materials Database"}, "values": {"host_band_gap_eV": 1.03, "stable_charges": [1, 0], "transition_levels": [{"charges": "+1/0", "above_valence_band_eV": 1.03, "below_conduction_band_eV": 0.0, "kind": "shallow donor"}]}, "ground_state": {"method": "r²SCAN+rVV10", "program": "our DFT code", "energy_above_hull_meV_per_atom": 49, "magnetic_order": "none"}, "notes_on_the_results": {"notes": ["VASP then ran HSE06 on two of the defect's structures and on the perfect cell, with the atoms held. Those are the states that were stable in r²SCAN or might become so, and the hybrid hasn't tested any other charge. The valence-band top is the perfect cell's highest level, moved by r²SCAN's step from its k-point to the true top, and the gap of 1.0 eV is HSE06's by our DFT code.", "As the Fermi level rises through the gap, the defect's charge goes from +1 to 0. (+1/0) is shallow: no deeper state of its electron was found, and a hydrogen-like model with a calculated band mass of 0.22 free-electron masses binds it by under 0.01 eV. No negative state was found to be stable in the gap (though the crossing (+1/−1) lies only 0.03 eV inside the conduction band).", "Counting from the valence-band top, the study from r²SCAN+rVV10's energies, in the same gap, has (+1/−1) at 0.93 eV.", "At a charge of +1, it has 1 Si at 1.62 Å, where Se had 1 Si at 2.28 Å, and lies 0.7 Å off the site.", "The remaining notes are on the crystal's structure and ground state.", "At its size, the gap in r²SCAN+rVV10 is typically 20 to 40% too narrow, by our tests, and can be under half the real one."], "on_the_method": {"known_error": "Twenty donors' levels were 0.13 eV from measured ones on average, but the eight deeper than 0.1 eV were 0.3 off and the worst 1.2."}}, "run_times": {"this_property": ["Our DFT code, r²SCAN single point, 2 runs (13 atoms): 17 s (5×5×5 k-mesh) and 18 s (3×3×3 k-mesh) on 4 vCPUs (Intel Xeon Platinum 8259CL).", "Our DFT code, r²SCAN single point with band energies, 2 runs (13 atoms, 4×4×4 k-mesh): 17 s (bands at 21 k-points) and 30 s (bands at 34 k-points) on 4 vCPUs.", "Our DFT code, HSE06 single point (13 atoms, 4×4×4 k-mesh): 64 s on 16 vCPUs (AMD EPYC).", "Our DFT code, r²SCAN single point with band energies (13 atoms, 4×4×4 k-mesh, bands at 4 k-points): 14 s on 4 vCPUs (AMD EPYC).", "Our DFT code, r²SCAN DFPT Γ-point phonons, permittivity and Born charges with their ground state (13 atoms, 4×4×4 k-mesh, 6×6×6 k-mesh for the density and further k-points of its own for the field's response): 80 s on 16 vCPUs (AMD EPYC).", "pydefect, finite-size charge corrections, 15 runs: 2 to 3 s each on 4 vCPUs, summing to 37 s.", "Its runs, timed or not, include those on the perfect crystal, and the semilocal search for the defect's structures."]}}